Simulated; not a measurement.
{"formula": "RbNpTaO6", "space_group": "Imma", "property": "magnetic ordering temperature, exchange couplings and magnons", "method": {"name": "r²SCAN+U (U = 1 eV on Np) fit to collinear orders' energies, with a classical Monte Carlo", "program": "The DFT code and UppASD 6.0.2", "known_error": "Our tests had too few crystals with such spins to give its error."}, "notes": ["The couplings are from the energies of collinear orders, with the relaxed crystal held. 14 runs were made, in cells of up to 36 atoms. The k-meshes have 18 to 27 points.", "The Curie–Weiss temperature is much rougher than an ordering temperature, and can have the wrong sign where couplings compete.", "With the same couplings, quantum spins S would have mean-field and Curie–Weiss temperatures (S + 1)/S times as large as these classical ones.", "With a U the couplings and magnons may still be too strong. Classical spins order too low, which can hide that in the temperature.", "The remaining notes are on the crystal's structure and ground state.", "The ground state's moments on neptunium are the spins alone, without the orbital moments that spin–orbit coupling brings. The real moments on neptunium, and their order, may be quite different, or they may vanish.", "With spin–orbit coupling a gap in r²SCAN+U is usually too narrow, so it needn't be nearer the real one than the gap without.", "r²SCAN+U can choose the wrong magnetic order, or give one to a crystal that really has none."], "caution": "The crystal's structure or ground state is in some doubt; see the notes after the results.", "structure": {"cell": {"a": 7.415, "b": 7.769, "c": 10.663}, "sites": [["Rb", "4e", 0, 0.25, 0.6067], ["Np", "4a", 0, 0, 0], ["Ta", "4c", 0.25, 0.25, 0.25], ["O", "4e", 0, 0.25, 0.3067], ["O", "4e", 0, 0.25, 0.9253], ["O", "16j", 0.1961, 0.0669, 0.1248]], "relaxed_in": "r²SCAN+U (U = 1 eV on Np)", "starting_structure": "a calculated one from the Alexandria database"}, "values": {"neel_temperature_K": null}, "ground_state": {"method": "r²SCAN+U", "program": "dft", "energy_above_hull_meV_per_atom": 30, "magnetic_order": "antiferromagnetic"}, "notes_on_the_results": {"notes": ["Because of the f moments of Np, none of the figures below is given as a value.", "They are fitted to E = −Σ J e·e over pairs of unit vectors, so a positive J favours parallel spins. There are 6 couplings, out to 7.8 Å, which take in those of longer bonds. Of the couplings, 2 are too small to tell from none, and taken as none. The fit misses the energies by 0.01 meV per spin, where those energies span 6.7 meV per spin. The spins are Np 1.0 μB, by the orders' net moments. Spin–orbit coupling is left out, and the functional describes the f moments of Np badly, so what follows may be far from the truth.", "The chief couplings in meV, each with the first atom's number of such neighbours and how their spins lie: Np–Np −2.69 (2 at 3.88 Å, opposed), −0.01 (2 at 7.42 Å, parallel), −0.32 (4 at 7.57 Å, opposed), +0.07 (2 at 7.77 Å, parallel).", "All of one atom's couplings add up to: Np +6.78 meV. In such a sum each counts as positive where it favours this order. In the model, parallel spins lie 6.7 meV per spin above this order, with the structure held.", "In the model this order is stable against every small turn, so no spiral, canting or other order lies lower.", "In a classical Monte Carlo (UppASD) it orders at 14 K, against 26 K in mean field. The Curie–Weiss temperature is −25 K for these classical spins.", "Magnons, by UppASD's linear spin-wave theory without anisotropy: their band is 14 meV wide, and long waves travel at 8.2 km/s in the fastest direction and 3.2 in the slowest.", "The remaining notes are on the crystal's structure and ground state.", "The ground state's band edges weren't searched for again with spin–orbit coupling, so its gap with that may be too wide."]}, "run_times": {"this_property": ["r²SCAN+U single point, 12 runs (36 atoms, spin-polarised): from 14 s (3×3×3 k-mesh) to 70 s (18 k-points) on 16 vCPUs, summing to 9.1 min.", "r²SCAN+U single point, 2 runs (18 atoms, 3×3×3 k-mesh, spin-polarised): 47 to 54 s each on 4 vCPUs (Intel Xeon).", "UppASD, classical Heisenberg Monte Carlo temperature scan with the model's ground state and spin waves (4 spins and 20 couplings per cell, supercells of some thousands of spins): 21 s on 16 vCPUs (AMD EPYC).", "Together these used 2.6 vCPU-hours."]}}